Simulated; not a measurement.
{"formula": "KCaI2Br", "space_group": "P2_1/m", "property": "band gap", "method": {"name": "HSE06, without phonons or spin–orbit coupling, but for the values that name the coupling", "program": "dft"}, "notes": ["HSE06's band edges were sought on its k-mesh, at points where the ground state's bands lie at or near their edges, and where its own levels pointed to a narrower gap. So a place that symmetry doesn't fix is usually taken from those bands, and is only rough.", "The change that spin–orbit coupling makes to the gap is from HSE06 made self-consistent with it.", "Coordinates of k are in the reciprocal axes of the conventional cell."], "values": {"band_gap_eV": 4.78, "gap_type": "indirect", "valence_top_at": "near k = (0.27, 0, 0.33)", "conduction_bottom_at": "Γ", "least_direct_gap_eV": 4.85, "least_direct_gap_at": "Γ", "band_gap_with_spin_orbit_eV": 4.6, "gap_type_with_spin_orbit": "direct, or nearly so", "least_direct_gap_with_spin_orbit_eV": 4.6}, "structure": {"cell": {"a": 9.068, "b": 4.608, "c": 9.467, "beta": 98.96}, "sites": [["K", "2e", 0.1979, 0.25, 0.3786], ["Ca", "2e", 0.3334, 0.25, 0.8366], ["I", "2e", 0.5982, 0.25, 0.3664], ["I", "2e", 0.6912, 0.25, 0.9369], ["Br", "2e", 0.0434, 0.25, 0.6945]], "relaxed_in": "r²SCAN+rVV10", "starting_structure": "a calculated one from the Alexandria database"}, "ground_state": {"method": "r²SCAN+rVV10", "program": "dft", "energy_above_hull_meV_per_atom": 43, "band_gap_eV": 4.1, "band_gap_with_spin_orbit_eV": 3.95, "magnetic_order": "none"}, "notes_on_the_results": {"on_the_method": {"known_error": "In our tests on ten ionic halides to which it gave 4 to 6 eV, HSE06 was 1.1 to 2.6 eV narrower than the measured band gap."}}, "run_times": {"this_property": ["HSE06 single point with band energies, 2 runs (10 atoms, 12 k-points): 15 s (bands at 1 k-point) and 23 s (bands at 7 k-points) on 16 vCPUs (Intel Xeon).", "HSE06+SOC single point with band energies (10 atoms, 12 k-points, bands at 1 k-point): 69 s on 16 vCPUs (Intel Xeon).", "Together these used 29 vCPU-minutes."]}}